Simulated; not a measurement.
{"formula": "NaAlSe2", "space_group": "I4/mcm", "property": "Seebeck coefficient against doping and temperature", "of": {"carriers": "holes"}, "method": {"name": "Boltzmann equation at a constant relaxation time, on r²SCAN's bands with spin–orbit coupling", "program": "The DFT code and BoltzTraP2 26.3.1", "known_error": "In our only tests with gaps over 1 eV in r²SCAN, on three oxides and TiCoSb, whose gaps reach 2.2 eV, it fell short of all 14 measured coefficients, typically by a third."}, "notes": ["BoltzTraP2 interpolated the bands from 161 k-points that symmetry leaves distinct, and misses further points near the edges by about 2 meV.", "Each mass is that of one parabolic band with as many holes and the same conductivity or Seebeck coefficient.", "The values without an axis are for grains of all orientations side by side.", "While one sign of carrier conducts, the coefficient depends on how the relaxation time changes with energy, and not on its length. The second set of values has scattering in proportion to the density of states, which in doped crystals missed measurements by more, nearly always falling short, and sometimes had the wrong sign.", "The highest power factor is sought among the dopings of 10¹⁷ to 10²¹ per cm³ that give the coefficient the carriers' own sign, and leave the Fermi level within 0.5 eV of the gap.", "Doping only moves the Fermi level in the static crystal's bands, which is crude at 10²¹ per cm³. Phonon drag and polarons are left out, and whether the crystal can be so doped or so heated isn't calculated.", "The remaining notes are on the crystal's structure and ground state.", "A real form can lie above another if it is made at high pressure or temperature. DFT can also misrank two forms, as r²SCAN puts rutile above anatase, and hcp Co above bcc.", "The gap in r²SCAN is typically 20 to 30% too narrow, by our tests."], "caution": "The crystal's structure or ground state is in some doubt; see the notes after the results.", "structure": {"cell": {"a": 7.64, "c": 6.339}, "sites": [["Na", "4a", 0, 0, 0.25], ["Al", "4b", 0, 0.5, 0.25], ["Se", "8h", 0.1681, 0.6681, 0]], "relaxed_in": "r²SCAN", "starting_structure": "a calculated one from the Materials Project"}, "values": {"net_doping_per_cm3": [1e+18, 1e+19, 1e+20, 1e+21], "seebeck_coefficient_microvolt_per_K": {"300 K": [580, 386, 216, 78], "600 K": [699, 501, 307, 129], "900 K": [747, 549, 352, 161]}, "seebeck_coefficient_with_scattering_by_density_of_states_microvolt_per_K": {"300 K": [460, 266, 106, 40], "600 K": [595, 398, 213, 81], "900 K": [669, 472, 278, 113]}, "seebeck_coefficient_by_axis_microvolt_per_K": {"a": {"300 K": [578, 384, 214, 76], "600 K": [697, 499, 305, 127], "900 K": [744, 546, 349, 158]}, "c": {"300 K": [592, 398, 226, 86], "600 K": [714, 516, 321, 142], "900 K": [763, 564, 367, 176]}}, "conductivity_over_relaxation_time_1e18_per_ohm_m_s": {"300 K": [0.032, 0.32, 3.2, 30], "600 K": [0.03, 0.3, 3.0, 27], "900 K": [0.026, 0.26, 2.6, 24]}, "conductivity_over_relaxation_time_by_axis_1e18_per_ohm_m_s": {"a": {"300 K": [0.042, 0.42, 4.2, 38], "600 K": [0.038, 0.38, 3.8, 34], "900 K": [0.033, 0.33, 3.3, 29]}, "c": {"300 K": [0.013, 0.13, 1.4, 14], "600 K": [0.013, 0.14, 1.4, 13], "900 K": [0.013, 0.13, 1.3, 12]}}, "fermi_level_below_the_valence_band_top_eV": {"300 K": [-0.09, -0.03, 0.04, 0.16], "600 K": [-0.27, -0.15, -0.02, 0.14], "900 K": [-0.47, -0.29, -0.11, 0.11]}, "conductivity_mass_in_electron_masses": {"300 K": [0.88, 0.88, 0.87, 0.94], "600 K": [0.94, 0.94, 0.95, 1.1], "900 K": [1.1, 1.1, 1.1, 1.2]}, "seebeck_mass_in_electron_masses": {"300 K": [2.0, 2.0, 2.4, 2.7], "600 K": [2.5, 2.5, 2.5, 2.5], "900 K": [2.4, 2.4, 2.4, 2.3]}, "highest_power_factor_over_relaxation_time_1e10_W_per_m_K2_s": {"300 K": 22, "600 K": 47, "900 K": 62}, "doping_at_that_power_factor_per_cm3": {"300 K": 4e+20, "600 K": 7e+20, "900 K": 8e+20}, "seebeck_coefficient_at_that_power_factor_microvolt_per_K": {"300 K": 123, "600 K": 160, "900 K": 177}, "gap_of_these_bands_eV": 2.98}, "ground_state": {"method": "r²SCAN", "program": "dft", "energy_above_hull_meV_per_atom": 24, "magnetic_order": "none"}, "notes_on_the_results": {"notes": ["The bands have a gap of 2.98 eV, against a gap of 2.99 eV without spin–orbit coupling.", "Within 0.3 eV of their top, the valence bands have maxima at the zone-boundary point k = (1, 0, 0) (one valley), at a point near k = (0.26, 0.26, 0) (4 valleys, 0.06 eV lower) and at Γ (one valley, 0.28 eV lower). Here k is in the reciprocal axes of the conventional cell. Valleys with a barrier of under 15 meV between them count as one.", "The remaining notes are on the crystal's structure and ground state.", "The crystal lies 24 meV per atom above another structure of this formula, one from our own calculations in space group I-42d."]}, "run_times": {"this_property": ["r²SCAN+SOC single point with band energies, 3 runs (8 atoms, 45 k-points): from 6 s (bands at 30 k-points) to 19 s (bands at 71 k-points) on 16 vCPUs (Intel Xeon), summing to 40 s.", "BoltzTraP2, band interpolation and Boltzmann transport (8 atoms, 7 bands, 161 irreducible k-points): 4 s on 4 vCPUs (AMD EPYC).", "BoltzTraP2, band interpolation and search for valleys (8 atoms, 7 bands, 161 irreducible k-points): 2 s on 4 vCPUs (AMD EPYC).", "Together these used 11 vCPU-minutes."]}}